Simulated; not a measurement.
{"formula": "C10H10N2O7S2Zn2", "space_group": "C2/c", "property": "Bader charges", "method": {"name": "r²SCAN+rVV10, with Bader's analysis of the density", "program": "our DFT code", "known_error": "In our tests on over 100 crystals, our DFT code's and VASP's mean charges of an element differed by 0.01 e in the median, and by about 0.3 e at most, in perchlorates, where our DFT code's match a calculation with all the electrons."}, "notes": ["Sites are numbered by element in the order of the structure's list, and are given only where an element's atoms differ by 0.05 e or more.", "A Bader charge is not an oxidation state: in a salt it's usually smaller, and in an alloy it also counts how the atoms share the space.", "Our own script averages the atoms' charges, and gives any maximum of the density on a bond between two like atoms of a non-metal or metalloid to those atoms.", "The remaining notes are on the crystal's structure and ground state.", "The gap in r²SCAN+rVV10 is typically 20 to 30% too narrow, by our tests."], "values": {"mean_charges_e": {"N": -1.36, "H": 0.22, "Zn": 1.35, "C": 0.2, "O": -1.34, "S": 2.62}, "charges_of_unlike_sites_e": {"H1": 0.11, "H2": 0.61, "H3": 0.16, "H4": 0.12, "H5": 0.08, "C1": -0.02, "C2": -0.01, "C3": 0.52, "C4": -0.02, "C5": 0.52, "O1": -1.23, "O2": -1.35, "O3": -1.36, "O4": -1.36}, "mean_basin_volumes_Å3": {"N": 13.7, "H": 5.2, "Zn": 10.8, "C": 10.6, "O": 16.7, "S": 13.0}}, "structure": {"cell": {"a": 16.328, "b": 4.687, "c": 19.205, "beta": 102.11}, "sites": [["N", "8f", 0.1362, 0.1253, 0.3825], ["H", "8f", 0.0308, 0.2708, 0.6076], ["H", "8f", 0.0421, 0.3413, 0.2373], ["H", "8f", 0.0676, 0.1788, 0.8159], ["H", "8f", 0.1065, 0.3414, 0.5412], ["H", "8f", 0.1955, 0.4237, 0.4547], ["Zn", "8f", 0.2135, 0.195, 0.3157], ["C", "8f", 0.0189, 0.1183, 0.9103], ["C", "8f", 0.0283, 0.0259, 0.4753], ["C", "8f", 0.0738, 0.065, 0.866], ["C", "8f", 0.0938, 0.2233, 0.4917], ["C", "8f", 0.1453, 0.268, 0.4441], ["O", "4e", 0, 0.4657, 0.25], ["O", "8f", 0.1388, 0.1438, 0.2235], ["O", "8f", 0.1765, 0.474, 0.6488], ["O", "8f", 0.2402, 0.3962, 0.8311], ["S", "8f", 0.1676, 0.201, 0.1534]], "relaxed_in": "r²SCAN+rVV10", "starting_structure": "a measured one from the Crystallography Open Database"}, "ground_state": {"method": "r²SCAN+rVV10", "program": "our DFT code", "energy_above_hull_meV_per_atom": 241, "magnetic_order": "none"}, "notes_on_the_results": {"notes": ["The basins leave out 3% of the cell, where the density is under 0.001 electrons per bohr³."]}, "run_times": {"this_property": ["Our DFT code, r²SCAN+rVV10 single point with Bader charges (66 atoms, 60 k-points): 42 s on 16 vCPUs (AMD EPYC)."]}}